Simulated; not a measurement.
{"formula": "YNiSb", "space_group": "F-43m", "property": "a U for most anions' p and metals' d shells, and the gap", "method": {"name": "ACBN0, starting from the crystal as relaxed in r²SCAN", "program": "Octopus 16.4; Quantum ESPRESSO 7.5", "run_in": "PBEsol+U by ACBN0", "as_run": ["Octopus calculated a U, less its J, for each shell below, from its own orbitals and occupations by ACBN0, self-consistently in PBEsol, without spin or spin–orbit coupling and with no atom moved."], "by_quantity": ["band gap: PBEsol with ACBN0's U's; with no U on a p shell"], "in_general": "ACBN0 gives most anions' p shells and most metals' filled or filling d shells a U, from their Hartree–Fock energy, self-consistently in PBEsol without spin–orbit coupling. Its orbitals aren't orthogonalised, which can change gaps by 1 eV. A magnet starts from its ground state's order, and its orbitals' states aren't searched. On 67 crystals, four magnetic, our tests missed measured gaps by 0.5 eV on average, and by up to 2.4. Octopus calculates the U's and the bands, and Quantum ESPRESSO checks the gap with the same U's. Our own scripts read the gaps from them."}, "notes": ["Octopus calculated a U, less its J, for each shell below, from its own orbitals and occupations by ACBN0, self-consistently in PBEsol, without spin or spin–orbit coupling and with no atom moved.", "The band edges were sought on the k-mesh, and at the ground state's own edges and nearest valleys.", "No p shell gets a U in this crystal, so a gap between s and p bands stays about as narrow as in plain PBEsol."], "caution": "Some of these results are doubtful; see the notes after them.", "values": {"band_gap_by_ACBN0_in_eV": "0 (with no U on a p shell)", "mean_U_of_the_most_electronegative_anion's_p_shell_by_ACBN0_in_eV": null}, "structure": {"cell": {"a": 6.33}, "sites": [["Y", "4a", 0, 0, 0], ["Ni", "4c", 0.25, 0.25, 0.25], ["Sb", "4b", 0.5, 0.5, 0.5]], "relaxed_in": "r²SCAN", "starting_structure": "a measured one from the Crystallography Open Database"}, "notes_on_the_results": {"notes": ["Warning: the run was set up for an insulator, so the U's of this metallic state are not settled.", "Hubbard U: Ni 3d 9.70, Sb 4d 18.27 and Y 4d 1.00 eV. No other shell gets one. A state counts towards a U by its share on that shell, so the U is smaller, often by half, where the shell's band mixes with another.", "Band gap: those U's give none (Quantum ESPRESSO, which checks it, gives none). In plain PBEsol, on the same structure, the gap is 0.28 eV."], "on_the_method": {"caveats": ["Warning: the run was set up for an insulator, so the U's of this metallic state are not settled."]}}, "run_times": {"this_calculation": ["Octopus, PBEsol ACBN0 self-consistent DFT+U ground state with a second run without U (3 atoms, 4×4×4 k-mesh, 26×26×26 real-space grid): 3.6 min on 16 vCPUs (Intel Xeon)."]}}